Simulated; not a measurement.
{"material": "Mg₀.₃₇₅Zn₀.₆₂₅O/ZnO on ZnO(0001)", "family": "junctions of wurtzite nitrides and oxides", "design": {"substrate": "ZnO", "face": "0001", "first": "Mg0.375Zn0.625O", "second": "ZnO"}, "junction": "Mg₀.₃₇₅Zn₀.₆₂₅O/ZnO on ZnO(0001)", "substrate": "ZnO", "face": "0001", "method": "VASP. Each layer is strained to the substrate's lattice and relaxed in r²SCAN+rVV10. Its band edges are HSE06's, plus the shift that spin–orbit coupling gives the valence edge in r²SCAN. A superlattice of the two, relaxed in r²SCAN, lines them up. An alloy's conduction edge is the centre of its lowest unfolded valley.", "check_against_measurements": {"summary": "Against ten measured wurtzite junctions, all with GaN or ZnO as one side, changes in the barrier for holes were worse than predicting none. That comes from ScAlN on GaN, which missed a second-hand value (Jin et al., 2020, as quoted by Lonergan et al., 2026) by 0.79 eV. Our DFT code gives the same barrier within 0.01, and the cause is unchecked. Scandium was left out of these rules after that was seen. The other nine missed by 0.07 on average, where their measured barriers average only 0.11 and none is over 0.25, so they miss the bar too. Of four barriers for electrons, two came out at about half the measured value, and one at over twice it. Larger barriers are unchecked, and the gaps weren't scored.", "properties": {"barrier for electrons": {"bar": "missed, with only four measured junctions against the six needed, which were 0.18 eV off on barriers that average 0.33", "least_change_taken_as_resolved": "0.35 eV"}, "barrier for holes": {"bar": "missed, with an error in a change of 0.25 eV, or 0.09 without one junction with scandium, where predicting no change has 0.17 and the bar is half of that", "least_change_taken_as_resolved": "0.35 eV"}}, "failed": {"barrier for holes, counting one junction with scandium, which was then left out of the family": "an error in a change of 0.25 eV, against a bar of 0.09 and 0.17 for predicting no change"}}, "limits": "The atoms are at rest and the interfaces abrupt. Each layer is taken as coherent and uniform, whether or not it could be grown so. This method's gaps are mostly too small, by up to about 0.3 eV in cubic III–V compounds, 0.5 in cubic II–VI ones and 0.9 in ZnO, so it can close a narrow gap that is really open. On this polar face the layers' polarisation gives them fields. The barriers are the steps at the interfaces, without those. An alloy's small cell can split its top valence bands without any strain, which lifts its valence edge. The small cell also mixes the valleys, so the conduction edge can lie 0.3 eV above the cell's lowest level, and is then uncertain by about 0.1. The line-up is the mean over two cuts of the alloy's cell, of which the first is shown.", "definition": "A barrier is the step in energy that a carrier meets in passing from the first layer into the second, as the mean of the superlattice's two interfaces. For electrons it is the second layer's conduction edge less the first's, and for holes the first layer's valence edge less the second's.", "barriers_eV": {"HSE06": {"electrons": -0.535, "holes": -0.324}, "HSE06 with spin–orbit coupling": {"electrons": -0.535, "holes": -0.334}}, "alignment_as_calculated": "of type I, with both carriers in the second layer, though its smaller barrier is near enough to zero for the method's error to change the type", "fields_along_0001_in_the_superlattices_layers_MV_per_cm": [1.2, -1.1], "first_layer": {"material": "Mg0.375Zn0.625O", "cell": "one special quasirandom structure of 32 atoms", "unstrained_a_by_Vegards_law_A": 3.231, "mean_strain_in_plane_percent": -0.09, "strain_along_growth_axis_percent": -0.45, "mean_tensile_stress_in_plane_GPa": -1.0, "mean_bond_lengths_A": {"Mg–O": 1.957, "Zn–O": 1.972}, "band_gap_eV": {"HSE06": 3.35, "HSE06 with spin–orbit coupling": 3.341}, "HSE06_valleys_above_conduction_edge_eV": {"Γ": [0.0], "U": [4.44, 4.43, 4.43], "M": [5.12, 5.12, 5.11], "K": [5.94]}, "r2SCAN_splitting_of_top_two_valence_bands_by_strain_and_the_cells_low_symmetry_eV": 0.037, "structure_before_relaxing": {"cell_A": [[6.456, 0.0, 0.0], [-3.228, 5.591, 0.0], [0.0, 0.0, 10.422]], "symbols": ["Mg", "O", "Zn", "O", "Zn", "O", "Mg", "O", "Zn", "O", "Mg", "O", "Zn", "O", "Zn", "O", "Zn", "O", "Zn", "O", "Zn", "O", "Mg", "O", "Zn", "O", "Zn", "O", "Mg", "O", "Mg", "O"], "positions_A": [[0.0, 1.864, 1.303], [0.0, 1.864, 3.257], [1.614, 0.932, 3.908], [1.614, 0.932, 0.651], [0.0, 1.864, 6.514], [0.0, 1.864, 8.468], [1.614, 0.932, 9.119], [1.614, 0.932, 5.862], [-1.614, 4.659, 1.303], [-1.614, 4.659, 3.257], [0.0, 3.727, 3.908], [0.0, 3.727, 0.651], [-1.614, 4.659, 6.514], [-1.614, 4.659, 8.468], [0.0, 3.727, 9.119], [0.0, 3.727, 5.862], [3.228, 1.864, 1.303], [3.228, 1.864, 3.257], [4.842, 0.932, 3.908], [4.842, 0.932, 0.651], [3.228, 1.864, 6.514], [3.228, 1.864, 8.468], [4.842, 0.932, 9.119], [4.842, 0.932, 5.862], [1.614, 4.659, 1.303], [1.614, 4.659, 3.257], [3.228, 3.727, 3.908], [3.228, 3.727, 0.651], [1.614, 4.659, 6.514], [1.614, 4.659, 8.468], [3.228, 3.727, 9.119], [3.228, 3.727, 5.862]]}, "structure_after_relaxing": {"cell_A": [[6.456, 0.0, 0.0], [-3.228, 5.591, 0.0], [0.0, 0.0, 10.369]], "symbols": ["Mg", "O", "Zn", "O", "Zn", "O", "Mg", "O", "Zn", "O", "Mg", "O", "Zn", "O", "Zn", "O", "Zn", "O", "Zn", "O", "Zn", "O", "Mg", "O", "Zn", "O", "Zn", "O", "Mg", "O", "Mg", "O"], "positions_A": [[-0.0, 1.859, 1.273], [-0.001, 1.875, 3.236], [1.592, 0.927, 3.885], [1.6, 0.936, 0.635], [-0.007, 1.887, 6.487], [-0.001, 1.86, 8.468], [1.623, 0.932, 9.034], [1.607, 0.928, 5.867], [-1.624, 4.67, 1.278], [-1.612, 4.655, 3.258], [-0.004, 3.725, 3.863], [0.001, 3.725, 0.681], [-1.602, 4.637, 6.473], [-1.619, 4.659, 8.451], [0.014, 3.743, 9.061], [0.013, 3.732, 5.825], [3.223, 1.845, 1.281], [3.222, 1.852, 3.261], [4.857, 0.939, 3.881], [4.85, 0.937, 0.642], [3.234, 1.864, 6.471], [3.229, 1.864, 8.451], [4.833, 0.931, 9.043], [4.849, 0.925, 5.863], [1.619, 4.674, 1.29], [1.608, 4.658, 3.273], [3.232, 3.724, 3.872], [3.222, 3.72, 0.648], [1.612, 4.656, 6.459], [1.63, 4.667, 8.423], [3.227, 3.722, 9.046], [3.223, 3.728, 5.857]]}}, "second_layer": {"material": "ZnO", "cell": "four atoms", "unstrained_a_by_Vegards_law_A": 3.228, "mean_strain_in_plane_percent": 0.0, "strain_along_growth_axis_percent": -0.02, "mean_tensile_stress_in_plane_GPa": -0.1, "mean_bond_lengths_A": {"Zn–O": 1.97}, "band_gap_eV": {"HSE06": 2.491, "HSE06 with spin–orbit coupling": 2.472}, "HSE06_valleys_above_conduction_edge_eV": {"Γ": [-0.0], "U": [4.82, 4.82, 4.82], "M": [5.35, 5.35, 5.35], "K": [6.86]}, "r2SCAN_splitting_of_top_two_valence_bands_eV": 0.036, "structure_before_relaxing": {"cell_A": [[3.228, 0.0, 0.0], [-1.614, 2.796, 0.0], [0.0, 0.0, 5.214]], "symbols": ["Zn", "O", "Zn", "O"], "positions_A": [[0.0, 1.864, 1.304], [0.0, 1.864, 3.259], [1.614, 0.932, 3.91], [1.614, 0.932, 0.652]]}, "structure_after_relaxing": {"cell_A": [[3.228, 0.0, 0.0], [-1.614, 2.796, 0.0], [0.0, 0.0, 5.213]], "symbols": ["Zn", "O", "Zn", "O"], "positions_A": [[0.0, 1.864, 1.293], [-0.0, 1.864, 3.268], [1.614, 0.932, 3.899], [1.614, 0.932, 0.662]]}}, "superlattice_before_relaxing": {"cell_A": [[6.456, 0.0, 0.0], [-3.228, 5.591, 0.0], [0.0, 0.0, 31.193]], "symbols": ["Mg", "O", "Zn", "O", "Zn", "O", "Mg", "O", "Zn", "O", "Mg", "O", "Zn", "O", "Zn", "O", "Zn", "O", "Zn", "O", "Zn", "O", "Mg", "O", "Zn", "O", "Zn", "O", "Mg", "O", "Mg", "O", "Mg", "O", "Zn", "O", "Zn", "O", "Mg", "O", "Zn", "O", "Zn", "O", "Zn", "O", "Zn", "O", "Zn", "O", "Zn", "O", "Zn", "O", "Zn", "O", "Zn", "O", "Zn", "O", "Zn", "O", "Zn", "O", "Zn", "O", "Zn", "O", "Zn", "O", "Zn", "O", "Zn", "O", "Zn", "O", "Zn", "O", "Zn", "O", "Zn", "O", "Zn", "O", "Zn", "O", "Zn", "O", "Zn", "O", "Zn", "O", "Zn", "O", "Zn", "O"], "positions_A": [[-0.0, 1.859, 1.273], [-0.001, 1.875, 3.236], [1.592, 0.927, 3.885], [1.6, 0.936, 0.635], [-0.007, 1.887, 6.487], [-0.001, 1.86, 8.468], [1.623, 0.932, 9.034], [1.607, 0.928, 5.867], [-1.624, 4.67, 1.278], [-1.612, 4.655, 3.258], [-0.004, 3.725, 3.863], [0.001, 3.725, 0.681], [-1.602, 4.637, 6.473], [-1.619, 4.659, 8.451], [0.014, 3.743, 9.061], [0.013, 3.732, 5.825], [3.223, 1.845, 1.281], [3.222, 1.852, 3.261], [4.857, 0.939, 3.881], [4.85, 0.937, 0.642], [3.234, 1.864, 6.471], [3.229, 1.864, 8.451], [4.833, 0.931, 9.043], [4.849, 0.925, 5.863], [1.619, 4.674, 1.29], [1.608, 4.658, 3.273], [3.232, 3.724, 3.872], [3.222, 3.72, 0.648], [1.612, 4.656, 6.459], [1.63, 4.667, 8.423], [3.227, 3.722, 9.046], [3.223, 3.728, 5.857], [-0.0, 1.859, 11.642], [-0.001, 1.875, 13.605], [1.592, 0.927, 14.254], [1.6, 0.936, 11.004], [-1.624, 4.67, 11.647], [-1.612, 4.655, 13.627], [-0.004, 3.725, 14.232], [0.001, 3.725, 11.05], [3.223, 1.845, 11.65], [3.222, 1.852, 13.63], [4.857, 0.939, 14.25], [4.85, 0.937, 11.011], [1.619, 4.674, 11.659], [1.608, 4.658, 13.642], [3.232, 3.724, 14.241], [3.222, 3.72, 11.017], [0.0, 1.864, 16.847], [-0.0, 1.864, 18.822], [1.614, 0.932, 19.453], [1.614, 0.932, 16.215], [0.0, 1.864, 22.06], [-0.0, 1.864, 24.035], [1.614, 0.932, 24.666], [1.614, 0.932, 21.428], [0.0, 1.864, 27.272], [-0.0, 1.864, 29.248], [1.614, 0.932, 29.879], [1.614, 0.932, 26.641], [-1.614, 4.659, 16.847], [-1.614, 4.659, 18.822], [-0.0, 3.727, 19.453], [0.0, 3.727, 16.215], [-1.614, 4.659, 22.06], [-1.614, 4.659, 24.035], [-0.0, 3.727, 24.666], [0.0, 3.727, 21.428], [-1.614, 4.659, 27.272], [-1.614, 4.659, 29.248], [-0.0, 3.727, 29.879], [0.0, 3.727, 26.641], [3.228, 1.864, 16.847], [3.228, 1.864, 18.822], [4.842, 0.932, 19.453], [4.842, 0.932, 16.215], [3.228, 1.864, 22.06], [3.228, 1.864, 24.035], [4.842, 0.932, 24.666], [4.842, 0.932, 21.428], [3.228, 1.864, 27.272], [3.228, 1.864, 29.248], [4.842, 0.932, 29.879], [4.842, 0.932, 26.641], [1.614, 4.659, 16.847], [1.614, 4.659, 18.822], [3.228, 3.727, 19.453], [3.228, 3.727, 16.215], [1.614, 4.659, 22.06], [1.614, 4.659, 24.035], [3.228, 3.727, 24.666], [3.228, 3.727, 21.428], [1.614, 4.659, 27.272], [1.614, 4.659, 29.248], [3.228, 3.727, 29.879], [3.228, 3.727, 26.641]]}, "superlattice_after_relaxing": {"cell_A": [[6.456, 0.0, 0.0], [-3.228, 5.591, 0.0], [0.0, 0.0, 31.193]], "symbols": ["Mg", "O", "Zn", "O", "Zn", "O", "Mg", "O", "Zn", "O", "Mg", "O", "Zn", "O", "Zn", "O", "Zn", "O", "Zn", "O", "Zn", "O", "Mg", "O", "Zn", "O", "Zn", "O", "Mg", "O", "Mg", "O", "Mg", "O", "Zn", "O", "Zn", "O", "Mg", "O", "Zn", "O", "Zn", "O", "Zn", "O", "Zn", "O", "Zn", "O", "Zn", "O", "Zn", "O", "Zn", "O", "Zn", "O", "Zn", "O", "Zn", "O", "Zn", "O", "Zn", "O", "Zn", "O", "Zn", "O", "Zn", "O", "Zn", "O", "Zn", "O", "Zn", "O", "Zn", "O", "Zn", "O", "Zn", "O", "Zn", "O", "Zn", "O", "Zn", "O", "Zn", "O", "Zn", "O", "Zn", "O"], "positions_A": [[-0.006, 1.85, 1.271], [-0.005, 1.875, 3.228], [1.589, 0.926, 3.882], [1.597, 0.929, 0.657], [-0.007, 1.883, 6.484], [0.006, 1.854, 8.461], [1.632, 0.932, 9.029], [1.609, 0.928, 5.86], [-1.62, 4.657, 1.279], [-1.613, 4.651, 3.256], [-0.013, 3.718, 3.867], [-0.006, 3.707, 0.673], [-1.602, 4.638, 6.474], [-1.616, 4.66, 8.448], [0.02, 3.741, 9.056], [0.014, 3.731, 5.822], [3.22, 1.843, 1.282], [3.22, 1.852, 3.259], [4.854, 0.933, 3.881], [4.845, 0.929, 0.661], [3.237, 1.864, 6.472], [3.235, 1.865, 8.447], [4.837, 0.93, 9.037], [4.849, 0.917, 5.859], [1.604, 4.659, 1.286], [1.596, 4.65, 3.269], [3.226, 3.725, 3.876], [3.219, 3.716, 0.662], [1.609, 4.651, 6.462], [1.638, 4.668, 8.417], [3.232, 3.72, 9.04], [3.218, 3.73, 5.856], [0.006, 1.863, 11.639], [0.004, 1.896, 13.597], [1.6, 0.943, 14.238], [1.605, 0.946, 10.991], [-1.613, 4.68, 11.636], [-1.601, 4.667, 13.615], [0.003, 3.741, 14.236], [0.009, 3.724, 11.04], [3.231, 1.855, 11.635], [3.23, 1.869, 13.612], [4.862, 0.946, 14.237], [4.861, 0.946, 10.997], [1.626, 4.681, 11.646], [1.608, 4.668, 13.622], [3.232, 3.743, 14.228], [3.232, 3.73, 11.001], [0.001, 1.88, 16.853], [0.0, 1.868, 18.83], [1.614, 0.934, 19.458], [1.612, 0.939, 16.218], [-0.001, 1.863, 22.067], [-0.002, 1.861, 24.043], [1.611, 0.929, 24.673], [1.614, 0.931, 21.436], [-0.004, 1.859, 27.281], [-0.005, 1.859, 29.26], [1.615, 0.922, 29.876], [1.609, 0.926, 26.65], [-1.608, 4.662, 16.848], [-1.614, 4.662, 18.827], [0.0, 3.731, 19.459], [0.001, 3.735, 16.198], [-1.615, 4.659, 22.067], [-1.616, 4.656, 24.044], [-0.002, 3.724, 24.673], [-0.001, 3.727, 21.437], [-1.617, 4.653, 27.275], [-1.619, 4.65, 29.251], [-0.005, 3.726, 29.884], [-0.003, 3.721, 26.649], [3.229, 1.871, 16.844], [3.228, 1.866, 18.824], [4.841, 0.934, 19.457], [4.846, 0.94, 16.218], [3.227, 1.863, 22.067], [3.226, 1.86, 24.044], [4.84, 0.929, 24.673], [4.841, 0.931, 21.436], [3.225, 1.858, 27.273], [3.224, 1.857, 29.247], [4.831, 0.921, 29.878], [4.84, 0.927, 26.65], [1.611, 4.663, 16.845], [1.614, 4.662, 18.824], [3.228, 3.73, 19.457], [3.23, 3.735, 16.213], [1.613, 4.659, 22.067], [1.612, 4.656, 24.044], [3.226, 3.724, 24.672], [3.227, 3.727, 21.435], [1.61, 4.653, 27.275], [1.609, 4.651, 29.25], [3.222, 3.719, 29.879], [3.225, 3.722, 26.648]]}, "run_times": ["r²SCAN+rVV10 relaxation of a strained layer in VASP, 2 runs (4 to 32 atoms): 170 to 1,999 s each on 16 vCPUs (Intel Xeon).", "r²SCAN and HSE06 levels of a strained layer in VASP, 2 runs (4 to 32 atoms): 267 to 2,542 s each on 16 vCPUs (AMD EPYC, Intel Xeon).", "r²SCAN levels of a strained layer, without and with spin–orbit coupling, in VASP, 2 runs (4 to 32 atoms): 101 to 695 s each on 16 vCPUs (AMD EPYC).", "r²SCAN relaxation of the superlattice in VASP, 2 runs (96 atoms): 2,415 to 3,374 s each on 60 vCPUs (AMD EPYC)."]}